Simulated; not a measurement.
{"material": "amorphous SiO₂/largely crystalline HfO₂ with an oxide layer of 50% Bi and 50% La", "family": "dipole layers between amorphous silica and largely crystalline hafnia", "design": {"dopant": "La", "codopant": "Bi", "share": 50}, "added_cations_1e14_per_cm2": {"Bi": 3.63, "La": 3.63}, "method": "Learned potentials made this structure. NEP89 quenched the two films, and PET-MAD relaxed them, and then, with every mass set to 25 u, melted the middle of the stack at 5000 K, held it at 3200 K for 4.5 ps, cooled it to 1400 K in 9 ps and then to 100 K, and relaxed it. r²SCAN at 500 eV (PAW, Γ point, dipole correction) then relaxed it for up to 12 steps, towards 0.12 eV/Å. Atoms tagged 0 stayed where the potentials put them, and those tagged 2 moved as one body. The undoped stacks' and crystalline oxides' values were calculated beforehand in the DFT code, with the same PAW files. A threshold shift is the vacuum step of a blank, which is the same stack with a layer of HfO₂, less this stack's.", "check_against_measurements": "This method missed its check: for six elements, differences between mean shifts were 0.32 V off, where 0.25 was allowed and predicting no change gives 0.44. That supports a large change's direction, and not its size. The other quantities are unchecked. No measured shift was compared for Bi.", "limits": "There is no silicon channel, gate metal or fixed charge, and the layer was put at the interface by hand. The potentials have no explicit long-range electrostatics. PET-MAD's energies favour large dipoles more than r²SCAN's do, so it probably exaggerates differences between layers. The slab's free faces can set its gap. The melt's height is fixed by an assumed volume for each oxide, which the added thickness mostly repeats.", "note": "This is one small glass. Its step scatters from glass to glass by 0.6 to 1.2 V, depending on the layer, so only the mean of many is a prediction. A state's shares are as the DFT code divides it among the atoms, and another division would give other shares.", "zero_of_the_shifts": "The blank only adds HfO₂ to HfO₂, which should shift nothing, yet its vacuum step lies 0.26 ± 0.05 V from that of the stack with no layer, for an unknown cause. So the zero of these shifts is unsure by about that much, and those from the blank were mostly more negative than the measured ones.", "threshold_shift_of_all_cells_V": {"mean": -0.727, "standard_error": 0.077, "cells": 128, "mean_from_the_stack_with_no_layer": -0.463}, "r2SCAN": {"vacuum_step_hafnia_less_silica_eV": -0.987, "slab_gap_eV": 3.266, "highest_filled_state_shares": {"O": 0.94, "Si": 0.0, "Hf": 0.05, "La": 0.01, "Bi": 0.0}, "lowest_empty_state_shares": {"O": 0.43, "Si": 0.03, "Hf": 0.01, "La": 0.01, "Bi": 0.51}, "threshold_shift_V": -0.631, "largest_force_left_eV_per_angstrom": 0.067, "dopants": {"Bi": {"effective_coordination_number": 3.28, "oxygen_bond_angstrom": 2.142, "share_of_its_oxygens_on_Si": 0.79, "share_of_its_oxygens_on_Hf": 0.21}, "La": {"effective_coordination_number": 5.55, "oxygen_bond_angstrom": 2.421, "share_of_its_oxygens_on_Si": 0.47, "share_of_its_oxygens_on_Hf": 0.63}}, "Si_O_Si_bridges": 39, "oxygens_on_one_Si": 18, "O_O_bonds": 0}, "structure_from_the_learned_potentials": {"cell_angstrom": [10.5, 10.5, 30.0], "elements": "O O O O Si O Si O O O O O Si O O Si Si Si O Si Si O O O Si O Si O O Si O O O Si O O O O O Si Si O O Si O O O O O Si Si O O O O O O Si Si O Si O O O Si Si O O Si O O Si O O Hf Hf O O O O O O O O O Hf Hf O Hf O Hf Hf Hf Hf O O Hf O Hf O O O O O O O O Hf Hf O Hf Hf Hf O O O Hf O O O O O O Hf O Hf O O O O O O Hf Hf O O O Hf O O O O Hf Hf La O La Bi La O O O Bi O O Bi O Bi O O O La O O", "tags": "10110000110111101011100100001110110111110001000101110100000011100101001011211212112221121211122221221211121222221122222121121111121221211112221211111111111111111111", "positions_angstrom": [[2.052, 9.857, 12.404], [8.443, 6.073, 7.994], [8.823, 0.588, 14.747], [5.622, 9.803, 12.286], [9.724, 2.888, 8.476], [2.887, 0.908, 8.18], [4.263, 3.494, 7.148], [10.034, 6.24, 5.984], [0.901, 9.38, 10.185], [6.725, 9.825, 9.982], [4.219, 4.968, 6.481], [9.574, 6.66, 10.411], [3.494, 1.692, 9.456], [7.043, 8.798, 14.779], [8.726, 8.124, 12.635], [7.697, 0.242, 6.005], [2.098, 9.451, 13.968], [8.454, 5.959, 6.361], [8.694, 2.895, 12.05], [2.128, 6.664, 12.88], [7.945, 4.295, 11.818], [3.634, 6.554, 8.343], [2.22, 6.694, 6.178], [2.585, 7.848, 13.959], [1.938, 1.7, 7.094], [7.77, 4.581, 5.771], [6.352, 8.117, 6.265], [4.83, 7.526, 6.12], [7.749, 4.816, 10.279], [5.293, 10.07, 10.708], [0.754, 3.312, 11.984], [3.028, 2.708, 6.392], [8.915, 8.833, 9.16], [8.962, 5.53, 9.415], [8.655, 2.882, 7.288], [9.57, 2.051, 9.852], [4.833, 3.606, 14.507], [6.815, 5.491, 14.732], [2.301, 1.324, 10.572], [10.092, 2.333, 11.414], [7.491, 9.409, 8.648], [9.236, 10.458, 5.562], [0.541, 7.594, 8.079], [1.342, 0.105, 11.174], [6.641, 9.567, 5.533], [3.904, 3.24, 8.74], [10.012, 4.357, 9.11], [4.217, 8.982, 10.147], [6.643, 8.289, 7.848], [6.321, 4.076, 14.127], [8.033, 1.627, 15.67], [6.654, 1.063, 16.303], [7.672, 0.173, 7.639], [8.798, 5.49, 12.569], [0.144, 10.117, 7.846], [0.609, 8.67, 5.678], [5.844, 3.1, 6.977], [0.024, 8.908, 8.927], [0.727, 7.261, 6.479], [7.322, 1.73, 5.453], [9.564, 6.843, 12.041], [6.494, 4.128, 12.496], [3.034, 6.566, 11.564], [1.306, 0.767, 5.921], [0.179, 10.134, 6.216], [1.674, 4.005, 16.94], [0.671, 2.4, 7.894], [0.578, 6.985, 12.52], [3.73, 6.478, 6.745], [7.495, 7.1, 5.719], [4.802, 1.067, 10.2], [7.357, 3.101, 6.359], [10.309, 7.187, 18.727], [2.11, 1.98, 20.732], [7.379, 7.12, 24.119], [0.943, 3.483, 20.361], [7.411, 2.982, 14.851], [8.527, 1.87, 24.547], [10.47, 0.239, 18.769], [8.853, 3.621, 22.734], [10.07, 1.8, 20.841], [10.253, 8.852, 20.805], [3.276, 5.366, 24.544], [0.879, 3.617, 22.541], [0.84, 8.869, 24.499], [1.265, 0.211, 20.451], [9.112, 9.087, 15.073], [8.528, 8.868, 24.547], [9.004, 1.796, 18.971], [6.127, 3.622, 22.534], [3.604, 8.885, 19.029], [5.993, 3.595, 20.421], [1.071, 7.139, 20.416], [7.379, 3.62, 24.12], [3.282, 8.873, 24.543], [6.086, 8.871, 24.488], [4.718, 8.872, 23.014], [10.184, 5.543, 20.891], [9.97, 8.87, 23.025], [3.282, 1.87, 24.543], [5.288, 10.05, 18.556], [3.598, 3.62, 22.726], [9.067, 9.216, 16.996], [2.133, 5.183, 20.317], [2.313, 8.818, 20.677], [3.603, 7.121, 22.734], [5.055, 1.827, 20.921], [4.718, 1.872, 23.013], [7.382, 0.119, 24.12], [0.838, 1.872, 24.502], [9.97, 1.871, 23.026], [2.132, 3.619, 24.124], [6.084, 0.228, 20.226], [3.123, 8.877, 17.012], [8.851, 7.123, 22.729], [6.082, 5.371, 24.491], [2.132, 7.12, 24.124], [6.129, 7.119, 22.532], [0.881, 7.123, 22.54], [7.307, 5.184, 20.28], [3.602, 0.123, 22.727], [4.927, 7.066, 18.862], [9.737, 7.13, 15.32], [2.136, 0.12, 24.125], [7.994, 10.46, 19.708], [6.178, 7.01, 20.428], [4.842, 5.412, 20.901], [1.736, 3.046, 15.584], [7.071, 2.277, 19.352], [0.834, 5.374, 24.492], [2.364, 7.155, 18.761], [8.524, 5.373, 24.543], [4.716, 5.37, 23.016], [3.631, 5.502, 19.039], [6.086, 1.873, 24.487], [7.836, 7.576, 19.513], [9.67, 3.694, 19.182], [8.918, 5.608, 19.138], [5.197, 8.882, 20.835], [8.855, 0.12, 22.734], [0.88, 0.119, 22.544], [6.13, 0.119, 22.534], [9.2, 8.996, 18.982], [9.966, 5.373, 23.019], [1.4, 7.23, 16.51], [2.587, 0.106, 18.926], [5.052, 9.935, 16.064], [2.423, 3.306, 13.525], [1.803, 0.743, 16.851], [3.94, 1.385, 16.734], [2.176, 5.341, 13.82], [8.962, 2.094, 16.934], [6.584, 7.972, 12.994], [1.561, 3.023, 18.223], [0.024, 0.81, 11.812], [4.533, 6.928, 10.132], [3.023, 4.955, 17.114], [8.966, 5.142, 15.528], [3.102, 10.426, 14.718], [4.817, 3.885, 18.858], [8.091, 5.345, 17.384], [5.312, 2.998, 16.798], [0.719, 9.417, 14.867], [0.49, 5.093, 16.816]]}, "structure_after_r2SCAN": {"cell_angstrom": [10.5, 10.5, 30.0], "elements": "O O O O Si O Si O O O O O Si O O Si Si Si O Si Si O O O Si O Si O O Si O O O Si O O O O O Si Si O O Si O O O O O Si Si O O O O O O Si Si O Si O O O Si Si O O Si O O Si O O Hf Hf O O O O O O O O O Hf Hf O Hf O Hf Hf Hf Hf O O Hf O Hf O O O O O O O O Hf Hf O Hf Hf Hf O O O Hf O O O O O O Hf O Hf O O O O O O Hf Hf O O O Hf O O O O Hf Hf La O La Bi La O O O Bi O O Bi O Bi O O O La O O", "tags": "10110000110111101011100100001110110111110001000101110100000011100101001011211212112221121211122221221211121222221122222121121111121221211112221211111111111111111111", "positions_angstrom": [[2.009, 9.915, 12.324], [8.443, 6.073, 7.994], [8.523, 0.794, 14.577], [5.479, 9.763, 12.238], [9.724, 2.888, 8.476], [2.887, 0.908, 8.18], [4.263, 3.494, 7.148], [10.034, 6.24, 5.984], [0.885, 9.426, 10.166], [6.692, 9.822, 9.967], [4.219, 4.968, 6.481], [9.493, 6.668, 10.392], [3.47, 1.715, 9.45], [6.795, 8.908, 14.718], [8.486, 8.107, 12.573], [7.697, 0.242, 6.005], [1.898, 9.592, 13.895], [8.454, 5.959, 6.361], [8.505, 2.865, 12.0], [1.952, 6.795, 12.87], [7.821, 4.296, 11.751], [3.634, 6.554, 8.343], [2.22, 6.694, 6.178], [2.384, 7.983, 13.968], [1.938, 1.7, 7.094], [7.77, 4.581, 5.771], [6.352, 8.117, 6.265], [4.83, 7.526, 6.12], [7.697, 4.79, 10.201], [5.241, 10.063, 10.668], [0.543, 3.398, 11.956], [3.028, 2.708, 6.392], [8.914, 8.843, 9.159], [8.939, 5.512, 9.405], [8.655, 2.882, 7.288], [9.495, 2.046, 9.827], [4.559, 3.875, 14.344], [6.524, 5.76, 14.463], [2.234, 1.415, 10.536], [9.943, 2.35, 11.403], [7.491, 9.409, 8.648], [9.236, 10.458, 5.562], [0.541, 7.594, 8.079], [1.284, 0.185, 11.125], [6.641, 9.567, 5.533], [3.904, 3.24, 8.74], [10.012, 4.357, 9.11], [4.178, 9.003, 10.019], [6.643, 8.289, 7.848], [6.053, 4.296, 13.95], [7.732, 1.839, 15.495], [6.354, 1.263, 16.12], [7.672, 0.173, 7.639], [8.696, 5.475, 12.512], [0.144, 10.117, 7.846], [0.609, 8.67, 5.678], [5.844, 3.1, 6.977], [0.024, 8.908, 8.927], [0.727, 7.261, 6.479], [7.322, 1.73, 5.453], [9.406, 6.875, 12.012], [6.317, 4.236, 12.335], [2.914, 6.677, 11.595], [1.306, 0.767, 5.921], [0.179, 10.134, 6.216], [1.295, 4.205, 16.814], [0.671, 2.4, 7.894], [0.411, 7.135, 12.486], [3.73, 6.478, 6.745], [7.495, 7.1, 5.719], [4.758, 1.071, 10.194], [7.357, 3.101, 6.359], [9.905, 7.415, 18.563], [1.672, 2.217, 20.607], [6.929, 7.362, 23.943], [0.52, 3.718, 20.198], [7.114, 3.225, 14.717], [8.076, 2.112, 24.371], [10.084, 0.478, 18.618], [8.403, 3.863, 22.558], [9.631, 2.044, 20.67], [9.817, 9.089, 20.633], [2.826, 5.608, 24.368], [0.429, 3.859, 22.365], [0.39, 9.111, 24.323], [0.848, 0.448, 20.3], [8.846, 9.287, 14.914], [8.078, 9.11, 24.371], [8.603, 2.024, 18.797], [5.677, 3.864, 22.358], [3.208, 9.12, 18.907], [5.575, 3.826, 20.242], [0.649, 7.371, 20.255], [6.929, 3.862, 23.944], [2.832, 9.115, 24.367], [5.636, 9.113, 24.312], [4.268, 9.114, 22.838], [9.744, 5.791, 20.72], [9.52, 9.112, 22.849], [2.831, 2.112, 24.367], [4.914, 10.264, 18.393], [3.148, 3.862, 22.55], [8.806, 9.461, 16.822], [1.706, 5.419, 20.162], [1.885, 9.047, 20.535], [3.152, 7.362, 22.558], [4.641, 2.066, 20.738], [4.268, 2.114, 22.837], [6.932, 0.36, 23.944], [0.387, 2.113, 24.326], [9.52, 2.113, 22.85], [1.682, 3.86, 23.948], [5.682, 0.471, 20.059], [2.743, 9.134, 16.892], [8.401, 7.365, 22.553], [5.632, 5.613, 24.315], [1.682, 7.362, 23.948], [5.678, 7.36, 22.356], [0.431, 7.365, 22.364], [6.877, 5.427, 20.093], [3.152, 0.365, 22.551], [4.526, 7.284, 18.69], [9.449, 7.326, 15.219], [1.686, 0.361, 23.949], [7.586, 10.7, 19.517], [5.767, 7.245, 20.252], [4.411, 5.646, 20.723], [1.371, 3.223, 15.482], [6.653, 2.517, 19.151], [0.384, 5.616, 24.316], [1.974, 7.392, 18.627], [8.074, 5.615, 24.367], [4.265, 5.611, 22.84], [3.221, 5.729, 18.898], [5.636, 2.115, 24.311], [7.417, 7.821, 19.323], [9.247, 3.932, 19.016], [8.503, 5.846, 18.973], [4.764, 9.121, 20.657], [8.404, 0.362, 22.558], [0.43, 0.361, 22.368], [5.679, 0.361, 22.358], [8.805, 9.225, 18.814], [9.516, 5.615, 22.843], [1.111, 7.403, 16.355], [2.231, 0.357, 18.823], [4.768, 10.111, 15.946], [2.195, 3.439, 13.48], [1.499, 0.946, 16.727], [3.65, 1.614, 16.599], [1.935, 5.474, 13.804], [8.634, 2.336, 16.762], [6.364, 7.896, 13.02], [1.186, 3.248, 18.11], [-0.04, 0.852, 11.795], [4.442, 6.96, 10.159], [2.609, 5.202, 16.96], [8.686, 5.334, 15.426], [2.851, 10.632, 14.625], [4.419, 4.126, 18.673], [7.681, 5.575, 17.207], [5.03, 3.213, 16.664], [0.465, 9.598, 14.693], [0.089, 5.272, 16.706]]}, "run_times": ["melt and quench of 2 cells with the learned potential PET-MAD, 64 runs (164 atoms): 2,328 to 7,603 s each on 4 vCPUs (AMD EPYC, Intel Xeon).", "r²SCAN relaxation, 128 runs (164 atoms): 131 to 1,027 s each on 16 vCPUs (AMD EPYC, Intel Xeon).", "HSE06 single point, 4 runs (164 atoms): 417 to 1,067 s each on 16 vCPUs (AMD EPYC, Intel Xeon)."]}